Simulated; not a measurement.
{"formula": "Ba2P2O7", "space_group": "Pnma", "property": "surface energy and band edges", "of": {"face": "(0 1 1)", "termination": "half a plane of Ba, with O at 0.58 Å beneath it as cut"}, "method": {"name": "r²SCAN on a slab, with HSE06 for the band edges that are marked so", "program": "dft", "known_error": "In our tests on ten faces, ionisation energies were on average 0.4 eV off in HSE06 and 0.8 in r²SCAN, and up to 1.1 and 1.7 too low (MgO), and seven faces' affinities 0.3 and 0.4 eV off on average, and up to 0.9 and 1.2; the surface energy is untested."}, "notes": ["The cut leaves half of one plane on each side, and a face that ends in a whole plane can have very different values.", "The cut breaks 17.2 Ba–O (2.75 to 3.08 Å) bonds per nm², for the two new faces together.", "The slab is bare and stoichiometric. A learned potential (PET-OMat) chose its cut and starting positions, from which r²SCAN relaxed it, with its middle held. A reconstruction may have been missed.", "The remaining notes are on the crystal's structure and ground state.", "The gap in r²SCAN is typically 20 to 30% too narrow, by our tests."], "caution": "The crystal's structure or ground state is in some doubt; see the notes after the results.", "structure": {"cell": {"a": 9.314, "b": 5.622, "c": 13.87}, "sites": [["Ba", "4c", 0.1389, 0.25, 0.0826], ["Ba", "4c", 0.1582, 0.25, 0.7545], ["P", "4c", 0.0472, 0.25, 0.3147], ["P", "4c", 0.2814, 0.25, 0.4569], ["O", "4c", 0.1173, 0.25, 0.4213], ["O", "4c", 0.2736, 0.25, 0.5666], ["O", "4c", 0.3865, 0.25, 0.1687], ["O", "8d", 0.0963, 0.0258, 0.2623], ["O", "8d", 0.1443, 0.5266, 0.919]], "relaxed_in": "r²SCAN", "starting_structure": "a measured one from the Crystallography Open Database", "slab": {"atoms": 132, "thickness_A": 15.6, "surface_cell": {"a": 9.31, "b": 14.97, "gamma": 90.0}}}, "values": {"surface_energy_J_per_m2": 0.55, "ionisation_energy_eV": 5.19, "electron_affinity_eV": -0.71, "ionisation_energy_hse06_eV": 6.0, "electron_affinity_hse06_eV": -0.98, "tensile_surface_stress_averaged_over_directions_N_per_m": 0.2, "outer_atoms_move_out_from_slab_middle_A": {"Ba": -0.4}}, "ground_state": {"method": "r²SCAN", "program": "dft", "energy_above_hull_meV_per_atom": 0, "magnetic_order": "none"}, "notes_on_the_results": {"notes": ["The slab's lowest empty level lies 0.9 eV below the crystal's conduction band. It isn't counted as a state of the face, since it is bound by under 0.7 eV, if at all, and so probably spreads into the vacuum.", "The remaining notes are on the crystal's structure and ground state.", "Learned potentials relaxed some other structures of this formula and put them higher, and DFT didn't calculate them, so one may still be lower."]}, "run_times": {"this_property": ["The learned potential PET-OMat, first guess at the structure, which DFT may not use (44 atoms): 16 s on 4 vCPUs (AMD EPYC).", "The learned potential PET-OMat, screening and relaxations of candidate slabs, 4 runs: from 4.5 min (at most 128 atoms, 1 face) to 15 min (at most 200 atoms, 7 faces) on 16 vCPUs (AMD EPYC), summing to 38 min.", "r²SCAN relaxation in a fixed cell, 6 runs (cell with vacuum): from 48 s (88 atoms, 3 k-points, 8 steps) to 2.3 min (176 atoms, 3 k-points, 8 steps) on 16 vCPUs (AMD EPYC), summing to 8.0 min.", "r²SCAN single point, 12 runs: from 15 s (44 atoms, 30 k-points) to 2.2 min (176 atoms, 8 k-points, cell with vacuum) on 16 vCPUs (AMD EPYC), summing to 8.5 min.", "r²SCAN single point with band energies, 3 runs (cell with vacuum): from 2.7 min (132 atoms, 6 k-points, bands at 12 k-points) to 4.5 min (176 atoms, 8 k-points, bands at 14 k-points) on 16 vCPUs (AMD EPYC), summing to 11 min.", "r²SCAN single point with band energies, 2 runs (44 atoms, bands at 1 k-point): 19 s (8 k-points) and 27 s (18 k-points) on 4 vCPUs (AMD EPYC).", "HSE06 single point (44 atoms, 8 k-points): 15 s on 32 vCPUs (AMD EPYC).", "HSE06 single point, 3 runs (88 atoms, cell with vacuum): from 98 s to 3.0 min (both of those: 3 k-points) on 16 vCPUs (AMD EPYC), summing to 6.5 min.", "Together these used 19 vCPU-hours.", "These runs were for 3 cuts of its faces together."]}}